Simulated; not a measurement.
{"material": "In(101) on Mo-ended Mo₂B(001) (CuAl₂ structure)", "family": "metal films on borides", "design": {"metal": "In(101)", "substrate": "Mo2B(001):Mo"}, "interface": "In(101) on Mo-ended Mo₂B(001) (CuAl₂ structure)", "metal_structure": "body-centred tetragonal", "model": "A clean film on a clean face, at 0 K. It is strained to a common cell with at least six of its atoms to a layer, and never to a smaller one or a multiple of that, even where the two lattices match, so it usually meets the face at many different sites. The work of adhesion is the work to part them, or twice the metal's surface energy if that is less. The contact angle follows from it by the Young–Dupré equation.", "method": "r²SCAN+rVV10 with PAW at 450 eV, in the DFT code. The learned potential PET-MAD searched for the face's reconstruction and the film's placing, and DFT relaxed the lowest that it found, with the ceramic's lower half held and the film's outer layers rigid. There is no dipole correction. Each material's crystal and surface energy, and an insulator's band edges, were calculated once beforehand, and aren't among this design's timed runs.", "check_against_measurements": {"summary": "The work of adhesion was compared with published wetting, mostly read at second hand (Samsonov 1973, Passerone 2006 and 2007, and others). Nearly all is of liquid drops, whose works were divided by 0.78, the median ratio of the liquids' measured tensions to the calculated surface energies. On 18 pairs, changes were 1.21 J/m² off, against 1.36 for predicting none. All 18 were calculated to wet fully, though 13 were measured at over 90°, perhaps on oxidised faces. Each value is then twice the metal's surface energy, whatever the substrate. With one disputed pair, Cu on TiB₂, the method is no better than predicting no change. The height is unchecked. Those pairs are all on TiB₂, ZrB₂ and HfB₂, so the other borides are unchecked, as are films of Sb, Bi and compounds.", "properties": {"work of adhesion": {"bar": "missed, with an error in a change of 1.21 J/m² where at most 0.45 was allowed, and 55% of signs right where 80% were needed", "least_change_taken_as_resolved": "1.3 J/m²"}}}, "warnings": ["This face's ending names its highest atoms, or an ionic crystal's highest cation, which needn't make up its whole outer plane."], "work_of_adhesion_J_per_m2": 1.03, "work_to_part_J_per_m2": 2.8, "work_to_part_before_sides_relax_J_per_m2": 3.13, "work_to_part_by_PET_MAD_J_per_m2": 2.5, "contact_angle_degrees": 0, "metal_surface_energy_J_per_m2": 0.52, "ceramic_surface_energy_mean_of_both_faces_J_per_m2": 3.36, "first_layer_above_highest_ceramic_atom_angstrom": 2.38, "first_layer_to_nearest_ceramic_atom": {"In–Mo": {"least_angstrom": 2.83, "mean_angstrom": 2.86}, "In–B": {"least_angstrom": 3.55, "mean_angstrom": 3.88}}, "in_the_top_angstrom_of_a_cell_of_the_bare_face": "4 Mo and 1 B", "area_angstrom2": 91.7, "film_principal_strains": [0.0057, -0.0396], "angle_as_laid_between_film_shortest_in_plane_bond_and_face_shortest_repeat_degrees": 31.0, "k_mesh": [5, 2, 1], "crystals": ["Mo₂B is indexed in I4/mcm, with a = 5.530 Å, c = 4.740 Å, as DFT relaxed it. It started from the Crystallography Open Database's entry 1511240, which PET-MAD relaxed first."], "structure_relaxed_by_PET_MAD": {"cell_angstrom": [[5.53, 0.0, 0.0], [0.0, 16.59, 0.0], [0.0, 0.0, 29.744]], "elements": ["Mo", "Mo", "Mo", "Mo", "Mo", "Mo", "Mo", "Mo", "Mo", "Mo", "Mo", "Mo", "B", "B", "B", "B", "B", "B", "Mo", "Mo", "Mo", "Mo", "Mo", "Mo", "Mo", "Mo", "Mo", "Mo", "Mo", "Mo", "B", "B", "B", "B", "B", "B", "Mo", "Mo", "Mo", "Mo", "Mo", "Mo", "Mo", "Mo", "Mo", "Mo", "Mo", "Mo", "B", "B", "B", "B", "B", "B", "Mo", "Mo", "Mo", "Mo", "Mo", "Mo", "Mo", "Mo", "Mo", "Mo", "Mo", "Mo", "B", "B", "B", "B", "B", "B", "In", "In", "In", "In", "In", "In", "In", "In", "In", "In", "In", "In", "In", "In", "In", "In", "In", "In", "In", "In", "In", "In", "In", "In", "In", "In", "In", "In", "In", "In", "In", "In", "In", "In", "In", "In", "In", "In", "In", "In"], "positions_angstrom": [[3.846, 15.643, 13.255], [3.786, 4.468, 13.321], [3.67, 10.089, 13.269], [0.936, 14.895, 13.311], [1.103, 3.766, 13.323], [1.023, 9.177, 13.266], [1.678, 12.05, 13.326], [1.76, 0.889, 13.266], [1.842, 6.592, 13.304], [4.521, 12.788, 13.319], [4.624, 1.813, 13.268], [4.447, 7.374, 13.263], [2.743, 13.831, 12.307], [2.794, 2.728, 12.125], [2.757, 8.304, 11.938], [5.54, 0.012, 11.973], [5.551, 5.547, 12.322], [5.503, 11.025, 12.159], [0.947, 12.9, 10.98], [0.949, 1.853, 10.951], [0.897, 7.323, 10.95], [3.684, 12.015, 10.968], [3.689, 0.941, 10.948], [3.724, 6.42, 10.956], [4.578, 14.718, 10.952], [4.623, 3.723, 10.966], [4.615, 9.247, 10.949], [1.864, 15.619, 10.951], [1.819, 4.609, 10.979], [1.812, 10.154, 10.951], [2.762, 13.814, 9.691], [2.778, 2.785, 9.772], [2.76, 8.286, 9.863], [0.009, -0.011, 9.841], [0.006, 5.519, 9.678], [-0.009, 11.081, 9.744], [3.703, 15.653, 8.545], [3.703, 4.593, 8.545], [3.703, 10.123, 8.545], [0.938, 14.763, 8.545], [0.938, 3.702, 8.545], [0.938, 9.233, 8.545], [1.828, 11.998, 8.545], [1.828, 0.938, 8.545], [1.828, 6.468, 8.545], [4.593, 12.888, 8.545], [4.593, 1.828, 8.545], [4.593, 7.358, 8.545], [0.0, 16.59, 7.391], [0.0, 5.53, 7.391], [0.0, 11.06, 7.391], [2.765, 13.825, 7.383], [2.765, 2.765, 7.383], [2.765, 8.295, 7.383], [0.929, 12.898, 6.202], [0.929, 1.838, 6.202], [0.929, 7.368, 6.202], [3.692, 11.989, 6.202], [3.692, 0.929, 6.202], [3.692, 6.459, 6.202], [4.601, 14.752, 6.202], [4.601, 3.692, 6.202], [4.601, 9.222, 6.202], [1.838, 15.661, 6.202], [1.838, 4.601, 6.202], [1.838, 10.131, 6.202], [2.765, 13.825, 5.5], [2.765, 2.765, 5.5], [2.765, 8.295, 5.5], [0.0, 16.59, 5.506], [0.0, 5.53, 5.506], [0.0, 11.06, 5.506], [-0.265, 3.615, 15.774], [2.601, 5.339, 15.758], [0.173, 7.163, 15.738], [2.905, 8.556, 15.551], [0.157, 10.517, 15.556], [3.07, 11.94, 15.767], [0.23, 13.597, 15.757], [2.607, 15.494, 15.744], [-0.136, 16.834, 15.537], [2.625, 2.249, 15.55], [5.651, 3.726, 18.618], [2.854, 5.385, 18.622], [5.547, 7.022, 18.609], [2.802, 8.706, 18.483], [5.573, 10.335, 18.502], [2.765, 12.005, 18.619], [5.555, 13.675, 18.623], [2.864, 15.298, 18.609], [5.608, 16.998, 18.475], [2.838, 2.037, 18.492], [5.606, 3.666, 21.545], [2.841, 5.325, 21.545], [5.606, 6.984, 21.545], [2.841, 8.643, 21.545], [5.606, 10.302, 21.545], [2.841, 11.961, 21.545], [5.606, 13.62, 21.545], [2.841, 15.279, 21.545], [5.606, 16.938, 21.545], [2.841, 18.598, 21.545], [0.908, 5.486, 24.244], [3.673, 7.146, 24.244], [0.908, 8.804, 24.244], [3.673, 10.464, 24.244], [0.908, 12.122, 24.244], [3.673, 13.782, 24.244], [0.908, 15.441, 24.244], [3.673, 17.1, 24.244], [0.908, 18.759, 24.244], [3.673, 3.827, 24.244]]}, "structure_relaxed_by_DFT": {"cell_angstrom": [[5.53, 0.0, 0.0], [0.0, 16.59, 0.0], [0.0, 0.0, 29.744]], "elements": ["Mo", "Mo", "Mo", "Mo", "Mo", "Mo", "Mo", "Mo", "Mo", "Mo", "Mo", "Mo", "B", "B", "B", "B", "B", "B", "Mo", "Mo", "Mo", "Mo", "Mo", "Mo", "Mo", "Mo", "Mo", "Mo", "Mo", "Mo", "B", "B", "B", "B", "B", "B", "Mo", "Mo", "Mo", "Mo", "Mo", "Mo", "Mo", "Mo", "Mo", "Mo", "Mo", "Mo", "B", "B", "B", "B", "B", "B", "Mo", "Mo", "Mo", "Mo", "Mo", "Mo", "Mo", "Mo", "Mo", "Mo", "Mo", "Mo", "B", "B", "B", "B", "B", "B", "In", "In", "In", "In", "In", "In", "In", "In", "In", "In", "In", "In", "In", "In", "In", "In", "In", "In", "In", "In", "In", "In", "In", "In", "In", "In", "In", "In", "In", "In", "In", "In", "In", "In", "In", "In", "In", "In", "In", "In"], "positions_angstrom": [[3.878, 15.735, 13.256], [3.722, 4.496, 13.28], [3.777, 10.137, 13.229], [1.004, 14.887, 13.271], [1.102, 3.69, 13.249], [1.183, 9.179, 13.277], [1.645, 11.988, 13.239], [1.608, 0.898, 13.263], [1.748, 6.586, 13.269], [4.571, 12.781, 13.28], [4.493, 1.838, 13.234], [4.405, 7.453, 13.256], [2.779, 13.836, 12.297], [2.766, 2.75, 11.99], [2.767, 8.292, 11.897], [5.523, 0.002, 11.912], [5.508, 5.541, 12.294], [5.52, 11.04, 11.987], [0.967, 12.922, 10.941], [0.918, 1.837, 10.914], [0.891, 7.316, 10.927], [3.668, 12.041, 10.939], [3.67, 0.946, 10.918], [3.724, 6.428, 10.945], [4.566, 14.724, 10.947], [4.619, 3.745, 10.941], [4.621, 9.242, 10.917], [1.867, 15.613, 10.93], [1.791, 4.625, 10.945], [1.839, 10.132, 10.911], [2.767, 13.825, 9.676], [2.767, 2.792, 9.808], [2.76, 8.273, 9.837], [0.001, -0.021, 9.839], [-0.004, 5.528, 9.673], [-0.006, 11.088, 9.807], [3.703, 15.653, 8.545], [3.703, 4.593, 8.545], [3.703, 10.123, 8.545], [0.938, 14.763, 8.545], [0.938, 3.702, 8.545], [0.938, 9.233, 8.545], [1.828, 11.998, 8.545], [1.828, 0.938, 8.545], [1.828, 6.468, 8.545], [4.593, 12.888, 8.545], [4.593, 1.828, 8.545], [4.593, 7.358, 8.545], [0.0, 16.59, 7.391], [0.0, 5.53, 7.391], [0.0, 11.06, 7.391], [2.765, 13.825, 7.383], [2.765, 2.765, 7.383], [2.765, 8.295, 7.383], [0.929, 12.898, 6.202], [0.929, 1.838, 6.202], [0.929, 7.368, 6.202], [3.692, 11.989, 6.202], [3.692, 0.929, 6.202], [3.692, 6.459, 6.202], [4.601, 14.752, 6.202], [4.601, 3.692, 6.202], [4.601, 9.222, 6.202], [1.838, 15.661, 6.202], [1.838, 4.601, 6.202], [1.838, 10.131, 6.202], [2.765, 13.825, 5.5], [2.765, 2.765, 5.5], [2.765, 8.295, 5.5], [0.0, 16.59, 5.506], [0.0, 5.53, 5.506], [0.0, 11.06, 5.506], [-0.295, 3.729, 15.728], [2.657, 5.462, 15.746], [0.229, 7.307, 15.738], [2.965, 8.637, 15.575], [0.17, 10.644, 15.512], [3.027, 12.024, 15.722], [0.053, 13.783, 15.747], [2.515, 15.594, 15.738], [-0.206, 16.936, 15.565], [2.567, 2.345, 15.526], [5.576, 3.771, 18.624], [2.787, 5.448, 18.657], [5.511, 7.108, 18.627], [2.762, 8.767, 18.506], [5.526, 10.425, 18.456], [2.729, 12.063, 18.622], [5.514, 13.747, 18.662], [2.79, 15.401, 18.628], [5.554, 17.054, 18.496], [2.792, 2.127, 18.468], [5.683, 3.651, 21.594], [2.918, 5.31, 21.594], [5.683, 6.969, 21.594], [2.918, 8.628, 21.594], [5.683, 10.287, 21.594], [2.918, 11.946, 21.594], [5.683, 13.605, 21.594], [2.918, 15.264, 21.594], [5.683, 16.923, 21.594], [2.918, 18.582, 21.594], [0.986, 5.471, 24.293], [3.75, 7.13, 24.293], [0.986, 8.789, 24.293], [3.75, 10.448, 24.293], [0.986, 12.107, 24.293], [3.75, 13.766, 24.293], [0.986, 15.425, 24.293], [3.75, 17.084, 24.293], [0.986, 18.743, 24.293], [3.75, 3.812, 24.293]]}, "work_of_adhesion_is_capped": "The calculated work to part is larger than the metal's own work of cohesion, so the work of adhesion is the latter. The work to part is the interface's, and a margin of under about 0.1 J/m² doesn't settle which would break first.", "notes_on_the_results": {"warnings": ["Relaxed from where they part, the two sides would give 2.96 J/m². The work to part is less, since a side lies lower when it's relaxed as it was first made."]}, "run_times": ["search of a film's placings with PET-MAD (112 atoms): 121 s on 16 vCPUs (AMD EPYC).", "r²SCAN+rVV10 relaxation of a slab, 5 runs (40 to 112 atoms): 48 to 1,064 s each on 16 vCPUs (AMD EPYC, Intel Xeon)."]}